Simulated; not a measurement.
{"formula": "ScMg4", "space_group": "I4/mmm", "property": "magnetic moments under pressure", "method": {"name": "r²SCAN, from cells of slightly less and more volume with the shape and atoms relaxed, at 0 K", "program": "dft", "known_error": "In our tests of r²SCAN on three strongly magnetic metals, the net moment's fall with pressure was within 12% of the measured one in two of them, but three times too small in YFe₂, and in 29 crystals whose d ln m/d ln V was 1 or more, another meta-GGA found no magnetic order in half, and typically differed by a factor of two in the rest."}, "caution": "The crystal's structure or ground state is in some doubt; see the notes after the results.", "structure": {"cell": {"a": 3.336, "c": 20.556}, "sites": [["Sc", "2a", 0, 0, 0], ["Mg", "4e", 0, 0, 0.201], ["Mg", "4e", 0, 0, 0.3964]], "relaxed_in": "r²SCAN", "starting_structure": "a calculated one from the Alexandria database"}, "values": {"log_moment_slope_with_log_volume": 0.63, "hydrostatic_bulk_modulus_GPa": 42.9}, "ground_state": {"method": "r²SCAN", "program": "dft", "energy_above_hull_meV_per_atom": 4, "magnetic_order": "antiferromagnetic"}, "notes_on_the_results": {"notes": ["With 2% less and more volume (steps of 0.02 in ln V), and the shape and atoms relaxed, in the same magnetic order, the pressure changes by +0.89 and −0.82 GPa, which is a bulk modulus of 42.9 GPa. Each 1% of volume changes a by 0.23% and c by 0.55%.", "The integral of the spin density's size, which is 0.14 μB per atom, changes by −1.28% when squeezed and by +1.25% when stretched, so d ln m/d ln V is 0.63.", "The remaining notes are on the crystal's structure and ground state.", "Learned potentials relaxed some other structures of this formula and put them higher, and DFT didn't calculate them, so one may still be lower.", "DFT often gives a metal weak moments that the real one lacks, so this one's may not be real."]}, "run_times": {"this_property": ["r²SCAN relaxation in a fixed cell, 5 runs (10 atoms, 484 k-points, spin-polarised): from 11 s (2 steps) to 19 s (3 steps) on 16 vCPUs (AMD EPYC), summing to 72 s."]}}